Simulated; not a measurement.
{"formula": "Ag2Au4Zn9", "space_group": "P-3m1", "property": "Bader charges", "method": {"name": "r²SCAN, with Bader's analysis of the density", "program": "our DFT code", "known_error": "In our tests on over 100 crystals, our DFT code's and VASP's mean charges of an element differed by 0.01 e in the median, and by about 0.3 e at most, in perchlorates, where our DFT code's match a calculation with all the electrons."}, "notes": ["Sites are numbered by element in the order of the structure's list, and are given only where an element's atoms differ by 0.05 e or more.", "A Bader charge is not an oxidation state: in a salt it's usually smaller, and in an alloy it also counts how the atoms share the space.", "Our own script averages the atoms' charges, and gives any maximum of the density on a bond between two like atoms of a non-metal or metalloid to those atoms.", "Electrons between the atoms, as in an electride, count as an atom's unless the density has a maximum there.", "The values leave out spin–orbit coupling."], "structure": {"cell": {"a": 4.412, "c": 13.962}, "sites": [["Ag", "2d", "1/3", "2/3", 0.2557], ["Au", "2d", "1/3", "2/3", 0.6332], ["Au", "2d", "1/3", "2/3", 0.8681], ["Zn", "1a", 0, 0, 0], ["Zn", "2c", 0, 0, 0.1858], ["Zn", "2c", 0, 0, 0.3752], ["Zn", "2d", "1/3", "2/3", 0.0611], ["Zn", "2d", "1/3", "2/3", 0.4488]], "relaxed_in": "r²SCAN", "starting_structure": "a calculated one from the Alexandria database"}, "values": {"mean_charges_e": {"Ag": -0.02, "Au": -0.81, "Zn": 0.36}, "charges_of_unlike_sites_e": {"Zn1": 0.16, "Zn2": 0.37, "Zn3": 0.35, "Zn4": 0.41, "Zn5": 0.43}, "mean_basin_volumes_Å3": {"Ag": 16.8, "Au": 21.1, "Zn": 13.0}}, "ground_state": {"method": "r²SCAN", "program": "our DFT code", "energy_above_hull_meV_per_atom": 53, "magnetic_order": "none"}, "run_times": {"this_property": ["Our DFT code, r²SCAN single point with Bader charges (15 atoms, 484 k-points): 27 s on 16 vCPUs (Intel Xeon)."]}}